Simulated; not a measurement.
{"material": "amorphous SiO₂/largely crystalline HfO₂ with an oxide layer of 50% Ba and 50% Tl, at 10.9×10¹⁴ cations/cm²", "family": "thinner and thicker dipole layers between amorphous silica and largely crystalline hafnia", "design": {"dopant": "Tl", "codopant": "Ba", "share": 50, "cations": 12}, "added_cations_1e14_per_cm2": {"Ba": 5.44, "Tl": 5.44}, "method": "Learned potentials made this structure. NEP89 quenched the two films, and PET-MAD relaxed them, and then, with every mass set to 25 u, melted the middle of the stack at 5000 K, held it at 3200 K for 4.5 ps, cooled it to 1400 K in 9 ps and then to 100 K, and relaxed it. r²SCAN at 500 eV (PAW, Γ point, dipole correction) then relaxed it for up to 12 steps, towards 0.12 eV/Å. Atoms tagged 0 stayed where the potentials put them, and those tagged 2 moved as one body. The undoped stacks' and crystalline oxides' values were calculated beforehand in the DFT code, with the same PAW files. A threshold shift is the vacuum step of a blank, which is the same stack with a layer of HfO₂, less this stack's. The blank's layer has as many cations as this one. What HSE06 adds to the blank is taken from a blank with eight. No cell was tested for whether bonds still join the silica to the hafnia.", "check_against_measurements": "At this dose the method failed its check. With La, Al and Y, mean shifts from the blank were 0.37 V off, where predicting no shift gives 0.29, though the three came out in the measured order. From the stack with no layer, which wasn't the check's zero, they were 0.20 V off. The measured values were interpolated or scaled from other doses, and the other elements and quantities are unchecked at this one. No measured shift was compared for Ba. No measured shift was compared for Tl.", "limits": "There is no silicon channel, gate metal or fixed charge, and the layer was put at the interface by hand. The potentials have no explicit long-range electrostatics. PET-MAD's energies favour large dipoles more than r²SCAN's do, so it probably exaggerates differences between layers. The slab's free faces can set its gap. The melt's height is fixed by an assumed volume for each oxide, which the added thickness mostly repeats.", "note": "This is one small glass. Its step scatters from glass to glass by 0.6 to 1.2 V, depending on the layer, so only the mean of many is a prediction. A state's shares are as the DFT code divides it among the atoms, and another division would give other shares.", "zero_of_the_shifts": "The blank only adds HfO₂ to HfO₂, which should shift nothing, yet its vacuum step lies 0.41 ± 0.05 V from that of the stack with no layer, for an unknown cause. So the zero of these shifts is unsure by about that much, and those from the blank were mostly more negative than the measured ones.", "threshold_shift_of_all_cells_V": {"mean": -1.543, "standard_error": 0.081, "cells": 124, "mean_from_the_stack_with_no_layer": -1.138}, "r2SCAN": {"vacuum_step_hafnia_less_silica_eV": 0.848, "slab_gap_eV": 3.003, "highest_filled_state_shares": {"Si": 0.0, "O": 0.95, "Hf": 0.05, "Ba": 0.0, "Tl": 0.0}, "lowest_empty_state_shares": {"Si": 0.02, "O": 0.31, "Hf": 0.03, "Ba": 0.06, "Tl": 0.59}, "threshold_shift_V": -2.535, "largest_force_left_eV_per_angstrom": 0.094, "dopants": {"Ba": {"effective_coordination_number": 5.0, "oxygen_bond_angstrom": 2.639, "share_of_its_oxygens_on_Si": 0.19, "share_of_its_oxygens_on_Hf": 0.89}, "Tl": {"effective_coordination_number": 2.45, "oxygen_bond_angstrom": 2.502, "share_of_its_oxygens_on_Si": 0.29, "share_of_its_oxygens_on_Hf": 0.79}}, "Si_O_Si_bridges": 45, "oxygens_on_one_Si": 6, "O_O_bonds": 0}, "structure_from_the_learned_potentials": {"cell_angstrom": [10.5, 10.5, 31.0], "elements": "Si O Si O O O O O O Si O O O O Si Si O Si O Si O O O O Si O Si Si O O Si O O Si Si Si O O O Si O Si O O O Si Si Si Si O O O O O O O O O O O Si Si O O Si O O Si O O O O Hf O O O O O O O O O O O Hf Hf Hf O Hf O O O O O Hf Hf O O Hf O Hf O O O Hf O O O O Hf Hf O O Hf O O O O Hf Hf O O Hf Hf O O Hf O O Hf O O O Hf Hf O O O Hf O Hf O Hf O O O O O O Ba Ba O O Tl O Ba Ba Tl Ba Tl O Tl Tl Tl Ba", "tags": "111010101100101011100001100001100000100110101101111001101110001000011100111121222112111212221112212122221211222122212111211211122111122112212222111111111111111111111", "positions_angstrom": [[5.142, 8.932, 13.362], [8.776, 2.145, 12.43], [2.525, 8.75, 11.598], [9.895, 1.526, 6.273], [6.238, 2.483, 12.2], [2.95, 8.216, 5.55], [3.821, 8.425, 12.507], [3.954, 6.67, 8.975], [9.062, 0.755, 14.664], [9.636, 2.014, 13.843], [7.539, 0.433, 5.504], [5.524, 9.154, 5.475], [1.417, 7.547, 11.802], [8.316, 4.594, 7.916], [6.086, 9.881, 10.769], [4.426, 3.384, 8.798], [0.052, 0.774, 10.499], [7.258, 4.408, 9.102], [3.767, 2.032, 12.735], [0.412, 2.685, 6.815], [1.203, 8.597, 7.462], [1.874, 0.763, 8.44], [1.94, 2.366, 6.399], [7.406, 5.739, 10.026], [8.239, 5.944, 11.426], [10.326, 4.081, 6.25], [7.068, 9.426, 5.946], [8.041, 10.284, 8.545], [0.317, 2.795, 8.444], [5.494, 8.57, 10.048], [1.162, 1.082, 11.736], [9.375, 7.399, 7.496], [2.1, 6.208, 7.045], [9.219, 7.242, 5.878], [4.06, 9.236, 6.205], [2.875, 1.327, 7.25], [9.82, 3.32, 14.722], [3.12, 4.274, 8.47], [8.546, 5.795, 5.553], [7.662, 3.067, 11.738], [6.279, 9.568, 12.347], [1.636, 7.568, 6.272], [7.823, 7.217, 12.209], [5.764, 4.244, 8.445], [7.676, 3.171, 10.109], [4.816, 2.037, 11.536], [8.265, 1.59, 6.381], [4.175, 8.248, 9.19], [0.555, 6.812, 10.601], [4.496, 3.124, 10.382], [7.547, 10.179, 10.092], [0.289, 7.352, 5.345], [3.415, 0.221, 6.206], [9.887, 5.884, 11.191], [2.908, 8.824, 10.038], [9.588, 9.929, 8.209], [7.874, 4.584, 12.309], [5.052, 0.625, 10.715], [0.606, 1.552, 13.161], [7.849, 1.303, 7.96], [10.303, 8.498, 8.259], [2.657, 5.803, 8.519], [1.501, 5.961, 9.635], [7.112, 9.356, 7.578], [8.732, 4.411, 6.372], [4.313, 8.902, 7.756], [8.168, 8.371, 5.344], [0.966, 1.673, 9.432], [1.907, 2.158, 10.725], [10.406, 8.072, 9.812], [4.19, 2.051, 7.896], [7.878, 3.098, 5.879], [5.788, 8.638, 16.04], [6.948, 10.186, 16.403], [0.671, 5.584, 21.93], [8.163, 8.393, 20.968], [0.813, 4.279, 25.655], [3.214, 3.506, 20.92], [4.315, 4.279, 25.655], [0.814, 9.528, 25.656], [9.566, 1.87, 23.646], [4.209, 0.727, 21.991], [2.919, 0.83, 19.753], [7.814, 9.527, 25.655], [4.436, 10.034, 20.334], [3.773, 2.875, 14.623], [6.034, 7.167, 21.528], [4.316, 9.528, 25.655], [1.578, 4.545, 20.457], [6.065, 9.845, 23.836], [6.063, 1.872, 23.646], [9.566, 9.845, 23.835], [6.007, 0.815, 19.737], [2.367, 4.145, 14.947], [7.605, 7.467, 18.882], [2.564, 8.377, 25.226], [4.311, 7.088, 25.593], [8.585, 9.21, 18.371], [9.566, 3.128, 25.228], [3.011, 8.707, 19.804], [4.315, 5.713, 24.125], [7.817, 4.278, 25.656], [7.817, 7.086, 25.596], [4.316, 1.838, 25.602], [7.662, 10.277, 20.136], [2.564, 4.597, 23.837], [3.24, 1.586, 15.967], [6.739, 7.174, 17.094], [9.566, 4.592, 23.833], [6.065, 3.128, 25.229], [9.566, 8.377, 25.227], [6.085, 8.713, 19.716], [0.815, 7.086, 25.599], [4.316, 0.466, 24.13], [2.559, 7.123, 23.642], [4.429, 6.003, 21.98], [0.816, 1.837, 25.601], [2.63, 6.177, 19.921], [9.583, 6.997, 21.506], [2.74, 7.502, 21.414], [2.567, 1.875, 23.647], [9.176, 1.002, 19.723], [9.512, 1.915, 21.507], [2.565, 3.13, 25.23], [0.763, 8.102, 21.337], [5.401, 3.807, 15.115], [2.458, 1.72, 21.47], [6.066, 4.595, 23.837], [6.066, 7.121, 23.644], [9.046, 10.007, 16.413], [7.766, 6.051, 22.079], [0.795, 0.611, 22.022], [7.915, 0.589, 21.97], [7.816, 0.463, 24.128], [0.814, 5.715, 24.126], [5.796, 7.682, 14.178], [6.316, 6.11, 19.772], [7.815, 1.836, 25.598], [0.816, 0.465, 24.129], [0.888, 4.522, 18.583], [7.817, 5.712, 24.126], [9.568, 7.12, 23.644], [6.065, 8.378, 25.225], [2.566, 9.849, 23.838], [4.51, 8.572, 21.813], [9.593, 8.571, 15.307], [4.728, 9.91, 14.542], [9.302, 6.464, 19.479], [0.721, 2.75, 20.761], [0.743, 9.903, 19.459], [5.874, 3.22, 21.393], [8.422, 3.443, 21.046], [1.859, 10.14, 12.102], [5.747, 1.742, 17.245], [0.299, 0.231, 16.981], [4.338, 6.13, 18.077], [9.106, 9.174, 12.9], [8.632, 3.996, 18.861], [2.273, 9.71, 15.604], [0.572, 5.451, 14.235], [4.066, 8.353, 16.839], [5.201, 5.585, 12.881], [0.712, 6.718, 17.933], [7.57, 4.92, 15.348], [1.024, 2.696, 16.84]]}, "structure_after_r2SCAN": {"cell_angstrom": [10.5, 10.5, 31.0], "elements": "Si O Si O O O O O O Si O O O O Si Si O Si O Si O O O O Si O Si Si O O Si O O Si Si Si O O O Si O Si O O O Si Si Si Si O O O O O O O O O O O Si Si O O Si O O Si O O O O Hf O O O O O O O O O O O Hf Hf Hf O Hf O O O O O Hf Hf O O Hf O Hf O O O Hf O O O O Hf Hf O O Hf O O O O Hf Hf O O Hf Hf O O Hf O O Hf O O O Hf Hf O O O Hf O Hf O Hf O O O O O O Ba Ba O O Tl O Ba Ba Tl Ba Tl O Tl Tl Tl Ba", "tags": "111010101100101011100001100001100000100110101101111001101110001000011100111121222112111212221112212122221211222122212111211211122111122112212222111111111111111111111", "positions_angstrom": [[5.151, 8.999, 13.382], [8.806, 2.28, 12.417], [2.52, 8.766, 11.604], [9.895, 1.526, 6.273], [6.245, 2.477, 12.194], [2.95, 8.216, 5.55], [3.806, 8.513, 12.541], [3.954, 6.67, 8.975], [9.008, 0.9, 14.675], [9.63, 2.118, 13.844], [7.539, 0.433, 5.504], [5.524, 9.154, 5.475], [1.441, 7.536, 11.784], [8.316, 4.594, 7.916], [6.093, 9.873, 10.772], [4.426, 3.384, 8.798], [0.028, 0.773, 10.484], [7.252, 4.446, 9.11], [3.761, 2.034, 12.73], [0.412, 2.685, 6.815], [1.203, 8.597, 7.462], [1.874, 0.763, 8.44], [1.94, 2.366, 6.399], [7.41, 5.798, 9.986], [8.219, 6.008, 11.403], [10.326, 4.081, 6.25], [7.068, 9.426, 5.946], [8.041, 10.284, 8.545], [0.317, 2.795, 8.444], [5.514, 8.566, 10.03], [1.124, 1.089, 11.735], [9.375, 7.399, 7.496], [2.1, 6.208, 7.045], [9.219, 7.242, 5.878], [4.06, 9.236, 6.205], [2.875, 1.327, 7.25], [9.868, 3.425, 14.701], [3.12, 4.274, 8.47], [8.546, 5.795, 5.553], [7.639, 3.151, 11.754], [6.302, 9.559, 12.338], [1.636, 7.568, 6.272], [7.877, 7.337, 12.121], [5.764, 4.244, 8.445], [7.661, 3.224, 10.121], [4.823, 2.026, 11.542], [8.265, 1.59, 6.381], [4.184, 8.247, 9.198], [0.549, 6.807, 10.602], [4.491, 3.094, 10.371], [7.544, 10.194, 10.083], [0.289, 7.352, 5.345], [3.415, 0.221, 6.206], [9.873, 5.869, 11.162], [2.925, 8.836, 10.044], [9.588, 9.929, 8.209], [7.789, 4.682, 12.298], [5.046, 0.608, 10.726], [0.576, 1.546, 13.165], [7.849, 1.303, 7.96], [10.303, 8.498, 8.259], [2.657, 5.803, 8.519], [1.492, 5.956, 9.623], [7.112, 9.356, 7.578], [8.732, 4.411, 6.372], [4.313, 8.902, 7.756], [8.168, 8.371, 5.344], [0.956, 1.67, 9.435], [1.875, 2.168, 10.73], [10.417, 8.072, 9.803], [4.19, 2.051, 7.896], [7.878, 3.098, 5.879], [5.842, 8.948, 16.07], [6.897, 10.552, 16.505], [0.607, 5.774, 21.999], [8.191, 8.612, 20.974], [0.762, 4.48, 25.726], [3.144, 3.695, 20.986], [4.264, 4.48, 25.726], [0.763, 9.729, 25.727], [9.515, 2.071, 23.717], [4.174, 0.948, 22.049], [2.846, 0.98, 19.835], [7.764, 9.728, 25.726], [4.394, 10.237, 20.412], [3.772, 3.01, 14.559], [5.99, 7.372, 21.615], [4.265, 9.729, 25.726], [1.504, 4.711, 20.532], [6.014, 10.046, 23.907], [6.012, 2.073, 23.717], [9.515, 10.046, 23.906], [5.952, 1.008, 19.737], [2.299, 4.201, 14.761], [7.599, 7.675, 18.962], [2.513, 8.578, 25.297], [4.26, 7.289, 25.664], [8.538, 9.443, 18.409], [9.515, 3.329, 25.299], [3.049, 8.827, 19.828], [4.264, 5.914, 24.196], [7.766, 4.48, 25.727], [7.766, 7.287, 25.667], [4.265, 2.039, 25.674], [7.635, 10.491, 20.193], [2.513, 4.798, 23.908], [3.303, 1.825, 16.015], [6.697, 7.466, 17.162], [9.515, 4.793, 23.904], [6.014, 3.329, 25.3], [9.515, 8.578, 25.298], [6.054, 8.901, 19.819], [0.764, 7.287, 25.671], [4.265, 0.667, 24.201], [2.508, 7.324, 23.713], [4.377, 6.214, 22.01], [0.765, 2.038, 25.672], [2.454, 6.388, 19.999], [9.556, 7.206, 21.596], [2.684, 7.692, 21.519], [2.516, 2.076, 23.719], [9.157, 1.196, 19.783], [9.465, 2.104, 21.587], [2.514, 3.331, 25.301], [0.738, 8.325, 21.443], [5.317, 4.157, 14.853], [2.398, 1.905, 21.548], [6.015, 4.796, 23.909], [6.015, 7.322, 23.715], [8.973, 10.216, 16.488], [7.726, 6.285, 22.145], [0.736, 0.799, 22.082], [7.85, 0.788, 22.022], [7.765, 0.664, 24.199], [0.763, 5.916, 24.197], [5.758, 7.784, 14.261], [6.324, 6.336, 19.835], [7.764, 2.037, 25.669], [0.765, 0.666, 24.2], [0.805, 4.632, 18.639], [7.766, 5.913, 24.197], [9.517, 7.322, 23.715], [6.014, 8.579, 25.297], [2.515, 10.05, 23.91], [4.446, 8.786, 21.902], [9.208, 8.702, 15.382], [4.803, 10.1, 14.468], [9.306, 6.672, 19.535], [0.659, 2.931, 20.843], [0.706, 10.049, 19.517], [5.805, 3.41, 21.482], [8.364, 3.625, 21.08], [1.813, 10.144, 12.083], [5.697, 2.016, 17.445], [0.303, 0.357, 16.935], [4.24, 6.774, 18.337], [9.05, 9.277, 12.993], [8.561, 4.212, 18.932], [2.348, 10.002, 15.573], [0.479, 5.526, 14.226], [4.138, 8.863, 16.904], [5.04, 5.662, 12.916], [0.66, 6.818, 17.995], [7.454, 5.202, 15.49], [1.013, 2.858, 16.878]]}, "run_times": ["melt and quench of 2 cells with the learned potential PET-MAD, 64 runs (165 atoms): 3,746 to 5,618 s each on 4 vCPUs (AMD EPYC).", "r²SCAN relaxation, 124 runs (165 atoms): 135 to 843 s each on 16 vCPUs (AMD EPYC, Intel Xeon).", "HSE06 single point, 4 runs (165 atoms): 507 to 550 s each on 16 vCPUs (AMD EPYC)."]}